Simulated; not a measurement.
{"formula": "V4S9Br4", "space_group": "P4/nmm", "property": "band gap and magnetic moments under pressure", "method": {"name": "r²SCAN+rVV10, from cells of slightly less and more volume with the shape and atoms relaxed, at 0 K", "program": "dft", "known_error": "In our tests of r²SCAN on nine mostly stiff crystals without moments, the gap's dE/d ln V was on average 1.0 eV from the measured one and its dE/dP 7 meV per GPa, though a soft crystal's error per GPa can be many times that, and those tests say nothing of a magnet's slopes."}, "notes": ["Its molecules, chains or layers are only weakly bound to one another, so the modulus, and any slope per GPa, is rough.", "The remaining notes are on the crystal's structure and ground state.", "Without a U, the gap in r²SCAN+rVV10 of a compound with moments on an open d shell can be several times too narrow.", "r²SCAN+rVV10 can choose the wrong magnetic order, or give one to a crystal that really has none."], "caution": "Some of these results are doubtful; see the notes after them.", "values": {"gap_slope_with_pressure_meV_per_GPa": 5.7, "gap_slope_with_log_volume_eV": -0.1, "least_direct_gap_slope_with_log_volume_eV": -0.1, "log_moment_slope_with_log_volume": 0.38, "hydrostatic_bulk_modulus_GPa": 16.9}, "structure": {"origin_choice": 2, "cell": {"a": 10.92, "c": 7.021}, "sites": [["V", "8j", 0.1111, 0.1111, 0.1252], ["S", "2c", 0.25, 0.25, 0.9777], ["S", "8i", 0.25, 0.0354, 0.3588], ["S", "8i", 0.25, 0.5578, 0.1094], ["Br", "8j", 0.0519, 0.0519, 0.7768]], "relaxed_in": "r²SCAN+rVV10", "starting_structure": "a calculated one from the Materials Project"}, "ground_state": {"method": "r²SCAN+rVV10", "program": "dft", "energy_above_hull_meV_per_atom": 0, "band_gap_eV": 0.93, "magnetic_order": "antiferromagnetic"}, "notes_on_the_results": {"notes": ["With 2% less and more volume (steps of 0.02 in ln V), and the shape and atoms relaxed, in the same magnetic order, the pressure changes by +0.37 and −0.31 GPa, which is a bulk modulus of 16.9 GPa. Each 1% of volume changes a by 0.29% and c by 0.43%.", "The r²SCAN+rVV10 gap changes by +2 meV when squeezed and by −2 meV when stretched, so dE/d ln V is −0.10 eV and dE/dP is 5.7 meV per GPa.", "The gap stays direct, so the least direct gap has nearly the same slope.", "The integral of the spin density's size, which is 0.42 μB per atom, changes by −0.79% when squeezed and by +0.73% when stretched, so d ln m/d ln V is 0.38.", "A slope of under 1 eV in the volume is within the method's error, so even its sign is unsure.", "The remaining notes are on the crystal's structure and ground state.", "In its magnetic order, a distortion shifts atoms by up to 0.03 Å, which is averaged out in the structure that is given."]}, "run_times": {"this_property": ["r²SCAN+rVV10 relaxation in a fixed cell, 8 runs (34 atoms, 54 k-points, spin-polarised): from 39 s (1 step) to 2.5 min (6 steps) on 16 vCPUs (AMD EPYC), summing to 12 min.", "r²SCAN+rVV10 single point with band energies, 3 runs (34 atoms, 54 k-points, bands at 22 k-points, spin-polarised): 41 to 54 s each on 16 vCPUs (AMD EPYC), summing to 2.4 min.", "Together these used 3.8 vCPU-hours."]}}